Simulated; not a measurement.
{"formula": "Cu2ZnSnS4", "space_group": "I-42m", "property": "surface energy and band edges", "of": {"face": "(0 0 1)", "termination": "half a plane of Cu, with 2 S at 1.27 Å beneath it as cut"}, "method": {"name": "r²SCAN on a slab, with HSE06 for the band edges that are marked so", "program": "dft", "known_error": "In our tests on ten faces, ionisation energies were on average 0.4 eV off in HSE06 and 0.8 in r²SCAN, and up to 1.1 and 1.7 too low (MgO), and seven faces' affinities 0.3 and 0.4 eV off on average, and up to 0.9 and 1.2; the surface energy is untested."}, "notes": ["The cut leaves half of one plane on each side, and a face that ends in a whole plane can have very different values.", "The cut breaks 13.7 Cu–S (2.30 Å) bonds per nm², for the two new faces together.", "The slab is bare and stoichiometric. A learned potential (PET-OMat) chose its cut and starting positions, from which r²SCAN relaxed it, with its middle held. A reconstruction may have been missed.", "The remaining notes are on the crystal's structure and ground state.", "The ground state's two gaps alone don't show whether spin–orbit coupling has inverted the bands.", "r²SCAN puts Cu's and Ag's filled d levels too high, so such a compound's gap is typically 0.6 to 1.1 eV too narrow, and can close."], "caution": "Some of these results are doubtful; see the notes after them.", "values": {"surface_energy_J_per_m2": 0.41, "ionisation_energy_eV": 4.85, "electron_affinity_eV": 4.52, "ionisation_energy_hse06_eV": 5.41, "electron_affinity_hse06_eV": 4.25, "gap_at_face_eV": 0.33, "tensile_surface_stress_averaged_over_directions_N_per_m": -0.1, "outer_atoms_move_out_from_slab_middle_A": {"Cu": -1.04}}, "measured": ["Measured on Cu2ZnSnS4 (I-4): ionisation energy 5.28 eV (single crystal, XPS)."], "structure": {"cell": {"a": 5.404, "c": 10.855}, "sites": [["Cu", "4d", 0, 0.5, 0.25], ["Zn", "2a", 0, 0, 0], ["Sn", "2b", 0, 0, 0.5], ["S", "8i", 0.2424, 0.2424, 0.1328]], "relaxed_in": "r²SCAN", "starting_structure": "a calculated one from the Materials Project", "slab": {"atoms": 32, "thickness_A": 21.7, "surface_cell": {"a": 5.4, "b": 5.4, "gamma": 90.0}}}, "ground_state": {"method": "r²SCAN", "program": "dft", "energy_above_hull_meV_per_atom": 5, "magnetic_order": "none"}, "notes_on_the_results": {"notes": ["Relaxing moves Cu atoms by up to 1.0 Å, so the values are of a face that has rearranged, and may no longer end as it was cut.", "The values leave out spin–orbit coupling, which takes the crystal's gap from 0.33 to 0.32 eV, and can move both band edges. If it inverts the bands, the real face may have states that cross the gap."]}, "run_times": {"this_property": ["The learned potential PET-OMat, first guess at the structure, which DFT may not use (8 atoms): 8 s on 4 vCPUs (Intel Xeon).", "The learned potential PET-OMat, screening and relaxations of candidate slabs, 4 runs (at most 128 atoms): from 41 s (1 face) to 5.7 min (13 faces) on 16 vCPUs, summing to 8.7 min.", "r²SCAN relaxation in a fixed cell, 9 runs (cell with vacuum): from 18 s (24 atoms, 25 k-points, 5 steps) to 2.8 min (80 atoms, 12 k-points, 6 steps) on 16 vCPUs (AMD EPYC), summing to 9.2 min.", "r²SCAN single point, 10 runs: from 14 s (8 atoms, 252 k-points) to 2.3 min (8 atoms, 1,512 k-points) on 4 vCPUs (AMD EPYC), summing to 7.6 min.", "r²SCAN single point, 16 runs: from 18 s (48 atoms, 6 k-points, cell with vacuum) to 5.3 min (80 atoms, 54 k-points, cell with vacuum) on 16 vCPUs, summing to 23 min.", "r²SCAN single point with band energies, 3 runs (cell with vacuum): from 37 s (32 atoms, 36 k-points, bands at 28 k-points) to 3.2 min (80 atoms, 18 k-points, bands at 18 k-points) on 16 vCPUs (AMD EPYC), summing to 6.8 min.", "r²SCAN single point with band energies, 2 runs (8 atoms, bands at 1 k-point): 7 s (5×5×5 k-mesh) and 7 s (147 k-points) on 4 vCPUs (AMD EPYC).", "HSE06 single point with band energies (8 atoms, 5×5×5 k-mesh, bands at 1 k-point): 29 s on 16 vCPUs (AMD EPYC).", "HSE06 single point, 4 runs (cell with vacuum): from 3.0 min (24 atoms, 9 k-points) to 1.8 h (48 atoms, 6 k-points) on 16 vCPUs (AMD EPYC), summing to 2.5 h.", "Together these used 54 vCPU-hours.", "These runs were for 5 cuts of its faces together."]}}